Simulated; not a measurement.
{"formula": "Sr2Pd4In3Sn", "space_group": "P-4m2", "property": "relaxed structure and formation energy", "method": {"name": "r²SCAN", "program": "dft", "known_error": "On alloys and other crystals with few anions or none in our tests, it missed measured formation enthalpies by 0.05 eV per atom and volumes by 1.5% on average. Its competing phases and elements may have used any of our builds. Put on one zero, their energies agreed within 0.13 meV per atom in nine of ten, but about one magnetic run in fifty ended in another state."}, "notes": ["A learned potential took the relaxation's first steps, and DFT finished it. No distortion of lower symmetry was looked for, except any that an order of spins or orbitals brings, so the crystal may be unstable against one.", "The values with spin–orbit coupling rest on a further run, with no atom moved. All the others leave it out.", "The hull is built from a list of measured and predicted phases of these elements, in the same method. Most of those were relaxed by a learned potential and then loosely by DFT, which in a few left the potential's cell as it was.", "In our tests the cohesive energies of 22 transition metals missed by 0.4 eV per atom on average, and a compound carries its elements' errors in proportion.", "The states at the Fermi level are averaged over about 0.1 eV.", "A label such as Pd1 counts that element's sites, in the structure's order.", "Our list of phases has no other structure of this formula, so none was compared.", "r²SCAN puts grey tin, the reference for Sn, about 0.1 eV per atom too far below white tin, the metal (against the real difference in Mehl et al., arXiv:2010.07168). So a metal's formation energy can be about 0.1 eV too high for each Sn atom, as our fit to measured intermetallics also finds, with a wide scatter. That changes its energy above the hull only where elemental Sn is a competing phase."], "values": {"formation_energy_eV_per_atom": -0.694, "energy_above_hull_meV_per_atom": 27, "cohesive_energy_eV_per_atom": 3.74, "band_gap_eV": 0.0, "states_at_fermi_level_per_eV_per_atom": 0.44, "unenhanced_sommerfeld_coefficient_mJ_per_K2_per_mol_of_atoms": 1.05, "density_g_per_cm3": 7.53, "volume_Å3_per_atom": 23.46, "magnetic_order": "none", "formation_energy_with_spin_orbit_eV_per_atom": -0.693, "band_gap_with_spin_orbit_eV": 0.0, "states_at_fermi_level_with_spin_orbit_per_eV_per_atom": 0.45, "dimensions_of_bonding": 3, "is_polar": false, "nearest_neighbours_Å": {"Pd–In": 2.66, "Pd–Sn": 2.71, "Sr–Pd": 3.44}, "neighbours": {"Sr": "8 Pd (4 at 3.44 and 4 at 3.64 Å), 7 In (4 at 3.57, 2 at 3.61 and 1 at 3.74 Å) and 2 Sn at 3.61 Å", "Pd1 and Pd2": "4 In at 2.68 Å, 4 Pd at 3.35 Å and 4 Sr at 3.44 Å", "Pd3": "3 In (1 at 2.66 and 2 at 2.71 Å), 2 Sn at 2.71 Å and 4 Sr at 3.64 Å", "In1": "4 Pd at 2.71 Å, 4 Sn at 3.35 Å and 4 Sr at 3.61 Å", "In2": "5 Pd (1 at 2.66 and 4 at 2.68 Å) and 5 Sr (4 at 3.57 and 1 at 3.74 Å)", "Sn": "4 Pd at 2.71 Å, 4 In at 3.35 Å and 4 Sr at 3.61 Å"}, "lowest_mixture_of_other_formulas": [{"formula": "SrPd3In2", "space_group": "P6mm", "share_of_atoms": 0.4, "formation_energy_eV_per_atom": -0.719, "structure_is_from": "our own calculations"}, {"formula": "Sr2Pd4InSn3", "space_group": "P-4m2", "share_of_atoms": 0.333, "formation_energy_eV_per_atom": -0.743, "structure_is_from": "Alexandria"}, {"formula": "SrPdIn2", "space_group": "Cmcm", "share_of_atoms": 0.267, "formation_energy_eV_per_atom": -0.697, "structure_is_from": "the Materials Project"}], "energy_above_that_mixture_meV_per_atom": 27}, "structure": {"cell": {"a": 4.739, "c": 10.443}, "sites": [["Sr", "2g", 0, 0.5, 0.2387], ["Pd", "1a", 0, 0, 0], ["Pd", "1b", 0.5, 0.5, 0], ["Pd", "2g", 0, 0.5, 0.6256], ["In", "1c", 0.5, 0.5, 0.5], ["In", "2g", 0, 0.5, 0.8804], ["Sn", "1d", 0, 0, 0.5]], "relaxed_in": "r²SCAN", "before_relaxation": {"source": "a calculated one from the Alexandria database", "space_group": "P-4m2", "cell": {"a": 4.769, "c": 10.586}, "sites": [["Sr", "2g", 0, 0.5, 0.2384], ["Pd", "1a", 0, 0, 0], ["Pd", "1b", 0.5, 0.5, 0], ["Pd", "2g", 0, 0.5, 0.6264], ["In", "1c", 0.5, 0.5, 0.5], ["In", "2g", 0, 0.5, 0.8789], ["Sn", "1d", 0, 0, 0.5]]}}, "notes_on_the_results": {"notes": ["The formation energy is relative to fcc Sr (ferromagnetic in r²SCAN, unlike the real metal; the moments lower that metal by about 8 meV per Sr atom), fcc Pd (ferromagnetic in r²SCAN, unlike the real metal; the moments lower that metal by about 10 meV per Pd atom), tetragonal In and grey Sn.", "No lower state came from starting with parallel or opposed spins."]}, "run_times": {"relaxation_and_ground_state": ["The learned potential PET-MAD, first guess at the structure, which DFT may not use (10 atoms): 14 s on 4 vCPUs (AMD EPYC).", "r²SCAN single point, 10 runs (10 atoms): from 13 s (144 k-points, light settings) to 33 s (144 k-points, spin-polarised, light settings) on 4 vCPUs (AMD EPYC), summing to 3.5 min.", "r²SCAN single point, 2 runs (20 atoms, 72 k-points, spin-polarised, light settings): 14 to 24 s each on 16 vCPUs (AMD EPYC).", "r²SCAN relaxation (10 atoms, 192 k-points, 5 steps): 14 s on 16 vCPUs (AMD EPYC).", "r²SCAN single point with band energies (10 atoms, 196 k-points, bands at 121 k-points): 19 s on 16 vCPUs (AMD EPYC).", "r²SCAN single point with density of states (10 atoms, 72 k-points, 576-point k-mesh for the density of states): 30 s on 4 vCPUs (AMD EPYC).", "r²SCAN+SOC single point with density of states (10 atoms, 72 k-points, 576-point k-mesh for the density of states): 47 s on 16 vCPUs (AMD EPYC).", "Together these used 48 vCPU-minutes."]}}